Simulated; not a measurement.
{"stack_from_the_bottom_up": "Mo-terminated Mo3Al(001) | 7 atomic planes of Ta-terminated rock-salt TaN(111) | Mo-terminated Mo3Al(001)", "subject": "The electrical resistance and the adhesion of a thin crystalline layer between two conductors, as at the floor of a via in a chip's wiring.", "series": ["Conductors on both sides of 7 atomic planes of Ta-terminated rock-salt TaN(111) (what changes is the conductor, and with it the match of the lattices)", "Liners between two crystals of Mo-terminated Mo3Al(001) (what changes is the liner, which is one sheet, a film of about 1 nm, or a few such films)"], "method": {"structure": "Plane-wave PAW r²SCAN in our DFT code, at 0 K, with a smooth cutoff centred on 510 eV and no spin–orbit coupling. The slab has 265 atoms and 123 Å², with vacuum beyond it and a dipole correction. Its crystals share one plane lattice, at which each bulk was relaxed along the normal. Each lead's outer planes keep that bulk's spacing, and the upper ones move as one block. The rest was relaxed with 8 k-points in the plane and 0.2 eV of Gaussian smearing, without spin.", "search": "The learned potentials PET-MAD-XS and PET-MAD proposed forms, in 900 relaxations and short anneals. Those varied each crystal's translation and twin, and the number of each lead's atoms at its face (by whole formula units), which come from or go to its bulk. The first, independent searches ended 0.00 and 0.01 J/m² over PET-MAD's lowest, and others went on from their forms, so a lower one may well exist. r²SCAN relaxed 3 forms, and the lowest that kept both leads' crystals whole is given. The faces, their terminations and orientation, and the repeat were chosen, and not searched. The interfaces were kept sharp, so mixing and reaction weren't tried. A separate search, which let N move, follows the structure.", "resistance": "Landauer transmission at zero bias between two semi-infinite perfect crystals, from plane-wave PAW DFT in our DFT code, in r²SCAN, PBEsol and LAK (the meta-GGA of Lebeda, Aschebrock and Kümmel), all on one structure. The junction's potential comes from a slab of 505 atoms, with about 15 Å or more of each crystal, k-points that span 38 Å or more, a Gaussian smearing of 0.1 eV and no search for lower electronic states. Each crystal's potential comes from a bulk run of its own. The plane waves fade out smoothly around 510 eV in r²SCAN, 480 eV in PBEsol and 570 eV in LAK. The conductance per area, G, is averaged over the electrons' energies at 300 K, with the atoms at rest, and is summed over 52 inequivalent k-points in r²SCAN, on a fixed mesh of 10×10. With G₁ and G₂ the perfect crystals' ballistic conductances, the specific resistance is 1/G − (1/G₁ + 1/G₂)/2, a formula that takes the arriving electrons' directions to be randomised. 1 fΩ m² is 10⁻¹⁵ Ω m².", "adhesion": "The work of adhesion parts two materials. A bare lead is left with a perfect, pure face, for which any atoms come from or go to its bulk, and a film stays on its other side. The stack has the same layers from both ends, so only its upper side was parted. Each half keeps the stack's plane lattice, and was shaken and relaxed by r²SCAN, with no search for reconstructions. The energies are single points with 16 k-points and 0.15 eV of smearing, extrapolated to none, each with a search for lower electronic states, which tries other magnetic orders in r²SCAN only. PBEsol and RPBE use r²SCAN's structures, scaled evenly to their own mean volume of the two leads."}, "checks_and_errors": {"resistance": "This method missed its lab check. On sharp joins of 27 pairs of elemental metals, the main method differed from the resistances measured in cold, mostly sputtered multilayers by a factor of 1.8 on average, with 16 too high, and several off by over threefold. A magnet counted by a quarter of the sum of its two spins' resistances. Without the 4 pairs that mix most in those samples the mean factor was 1.6. Where two pairs' measurements differ by over 75%, it ordered them rightly 83% of the time. Through a layer of h-BN it was many orders of magnitude under the one measurement, whose transferred sheet may not have been in clean contact. We found no usable measurement for a conducting liner, a residue or a compound's join. As a second code, SIESTA with TBtrans repeated 88 of our smaller junctions in PBEsol, on the same structures and by the same formula. Of those, 53 had a liner or residue, and 81 were drawn at random. It gave no result on 2 more. It hadn't finished 2 more. Our DFT code's whole resistance differed from SIESTA's by a median 1.9%, and by at most 17%.", "adhesion": "Works of adhesion missed our lab check, on 12 similar pairs, nearly all with Cu. Clean cells at 0 K differed from the measurements, most of which were made hot, by 99% of their size on average (10 too high).", "our_tests_of_these_stacks": "In 12 stacks, longer leads with refined k-points moved the resistance by under 4%, but by 9% through graphene. In eight, denser k-points moved the work by under 1%. Relaxing 4 Å more of each lead moved the work by up to 3%, and the resistance by up to 4% in six joins and by 5, 9 and 21% through three crystalline films. In 11 such stacks drawn at random, a search of twice the effort from another seed found a form over 0.01 J/m² lower once, by 0.08 J/m². The match matters more: Mo(001) | TiN(001) | Mo(001) had about three times the resistance and twice the adhesion with Mo[100] along TiN[110], atom for atom, as with their cube axes aligned, at 8:9 cells. ", "limits": "The film has no vacancies or grain boundaries, and its atoms are at rest, so it lacks a real film's own resistivity, and its resistance needn't rise with its thickness. A real liner is often amorphous, off its formula or oxidised. A small repeat has no widely spaced misfit dislocations, and fixes the crystals' orientation and strain. The given work keeps TaN's Ta face ideal, both in the stack and bare, though the bare face is only a local minimum. "}, "layers_in_r²SCAN": {"lower Mo3Al": {"crystal": "A15", "surface_cells": 5, "principal_strains_in_the_plane_percent": [1.1, -0.2], "strain_along_the_normal_percent": -0.2}, "TaN": {"crystal": "rock salt", "surface_cells": 15, "principal_strains_in_the_plane_percent": [0.4, -2.1], "height_from_its_lowest_atom_to_its_highest_A": 8.45, "mean_and_largest_distance_of_an_atom_from_its_crystal's_site_A": [0.22, 0.59], "least_angle_between_its_closest_rows_of_metal_atoms_and_those_of_the_crystal_below_deg": 13}, "upper Mo3Al": {"crystal": "A15", "surface_cells": 5, "principal_strains_in_the_plane_percent": [1.1, -0.2], "strain_along_the_normal_percent": -0.2, "least_angle_between_its_closest_rows_of_metal_atoms_and_those_of_the_crystal_below_deg": 13}, "atoms_added_to_the_lower_and_the_upper_lead's_perfect_face": [0, 0]}, "resistance": {"by_method": {"r²SCAN": {"specific_resistance_fOhm_m2": 4.07, "conductance_per_fOhm_m2": 0.1723, "perfect_crystal's_ballistic_conductance_per_fOhm_m2": 0.577, "percent_of_channels_reflected": 70.1, "change_in_the_resistance_on_every_other_k_point_percent": -0.6}, "PBEsol": {"specific_resistance_fOhm_m2": 4.09, "conductance_per_fOhm_m2": 0.1705, "perfect_crystal's_ballistic_conductance_per_fOhm_m2": 0.564, "percent_of_channels_reflected": 69.8, "change_in_the_resistance_on_every_other_k_point_percent": 0.0}, "LAK": {"specific_resistance_fOhm_m2": 4.0, "conductance_per_fOhm_m2": 0.1761, "perfect_crystal's_ballistic_conductance_per_fOhm_m2": 0.597, "percent_of_channels_reflected": 70.5, "change_in_the_resistance_on_every_other_k_point_percent": -1.7}}, "range_across_methods_as_percent_of_their_mean": 2.2, "what_it_adds_to_a_via_of_10_by_10_nm_in_r²SCAN_ohm": 40.7}, "adhesion": {"TaN | upper Mo3Al": {"work_of_adhesion_J_m2": {"r²SCAN": 4.24, "PBEsol": 4.46, "RPBE": 3.68}, "work_functions_of_the_parted_faces_in_r²SCAN_eV": {"lower half": 4.96, "upper half": 4.17}}}, "other_low_forms": [{"r²SCAN_energy_over_the_given_form_J_m2": 0.01, "r²SCAN_specific_resistance_fOhm_m2": 3.77}], "with_copper_for_comparison": {"Cu(111) | 7 atomic planes of Ta-terminated rock-salt TaN(111) | Cu(111)": {"specific_resistance_fOhm_m2": {"r²SCAN": 2.15, "PBEsol": 2.08, "LAK": 2.22}, "least_work_of_adhesion_J_m2": {"r²SCAN": 4.02, "PBEsol": 4.27, "RPBE": 3.26}, "notes": ["These values are for the TaN's ideal Ta face. The lowest form that we found with N moved out from beneath such a face (2 N at the lower face and 2 N at the upper face, where each plane has 9 sites) is 0.63 J/m² lower in r²SCAN (8% of the two interfaces' summed works). Its resistance in fΩ m² is 3.26 in r²SCAN, 3.02 in PBEsol and 3.39 in LAK. Parting that form where it has such N takes 3.08 and 3.06 J/m² in r²SCAN, counted to bare TaN that keeps the moved N, and not to the ideal bare face, which mostly lies higher. That form also has the other twin and another number of atoms at a conductor's face."]}}, "bonds_and_charges_in_r²SCAN": {"lower Mo3Al | TaN": {"spacing_of_the_two_first_layers_A": 1.83, "their_ranges_of_heights_A": [0.08, 0.91], "pairs_of_the_two_materials": {"Al-Ta": {"shortest_A": 2.74, "within_3.19_A": {"per_nm2": 4.9, "mean_A": 2.94}}, "Mo-N": {"shortest_A": 3.26}, "Mo-Ta": {"shortest_A": 2.39, "within_3.48_A": {"per_nm2": 32.4, "mean_A": 2.99}}}, "atoms_at_the_interface": {"lower Mo3Al": {"Mo": {"atoms": 5, "mean_bader_charge_e": -1.07}}, "TaN": {"Ta": {"atoms": 15, "mean_bader_charge_e": 1.01}}}}, "TaN | upper Mo3Al": {"spacing_of_the_two_first_layers_A": 1.84, "their_ranges_of_heights_A": [0.8, 0.1], "pairs_of_the_two_materials": {"N-Mo": {"shortest_A": 3.34}, "Ta-Al": {"shortest_A": 2.74, "within_3.19_A": {"per_nm2": 4.1, "mean_A": 2.91}}, "Ta-Mo": {"shortest_A": 2.4, "within_3.48_A": {"per_nm2": 30.8, "mean_A": 2.97}}}, "atoms_at_the_interface": {"TaN": {"Ta": {"atoms": 15, "mean_bader_charge_e": 1.02}}, "upper Mo3Al": {"Mo": {"atoms": 5, "mean_bader_charge_e": -1.12}}}}, "the leads' deeper relaxed planes": {"lower Mo3Al": {"Al": {"atoms": 10, "mean_bader_charge_e": 1.2}, "Mo": {"atoms": 30, "mean_bader_charge_e": -0.34}}, "upper Mo3Al": {"Al": {"atoms": 10, "mean_bader_charge_e": 1.21}, "Mo": {"atoms": 30, "mean_bader_charge_e": -0.34}}}, "net_bader_charge_e_per_nm2": {"lower Mo3Al": -2.1, "TaN": 4.2, "upper Mo3Al": -2.1}}, "notes": ["These values are for the TaN's ideal Ta face. The lowest form that we found with N moved out from beneath such a face (6 N at the lower face and 4 N at the upper face, where each plane has 15 sites) is 1.08 J/m² lower in r²SCAN (13% of the two interfaces' summed works). Its resistance in fΩ m² is 4.98 in r²SCAN, 4.81 in PBEsol and 4.97 in LAK. Parting that form where it has such N takes 2.96 and 3.22 J/m² in r²SCAN, counted to bare TaN that keeps the moved N, and not to the ideal bare face, which mostly lies higher.", "r²SCAN found moments of up to 0.3 μB in the upper half, counting the slab's far faces. The other methods' single points lost them, so those moments may be an artefact of r²SCAN."], "structure": {"about": "The relaxed slab. Its first 35 atoms and its next 35 are perfect crystal, which the lower and the upper lead continue.", "cell_A": [[11.1097, 0.0, 0.0], [0.1437, 11.1069, 0.0], [0.0, 0.0, 42.0]], "atoms_A": [["Mo", 10.008, 0.543, 8.967], ["Mo", 1.177, 4.986, 8.967], ["Mo", 3.457, 9.429, 8.967], ["Mo", 5.592, 2.765, 8.967], ["Mo", 7.872, 7.207, 8.967], ["Mo", 7.803, 1.655, 8.967], ["Mo", 10.083, 6.098, 8.967], ["Mo", 1.253, 10.541, 8.967], ["Mo", 3.388, 3.877, 8.967], ["Mo", 5.668, 8.319, 8.967], ["Al", 10.045, 3.321, 8.967], ["Al", 1.215, 7.763, 8.967], ["Al", 3.351, 1.099, 8.967], ["Al", 5.63, 5.542, 8.967], ["Al", 7.909, 9.985, 8.967], ["Mo", 7.838, 4.431, 7.733], ["Mo", 10.117, 8.874, 7.733], ["Mo", 1.143, 2.21, 7.733], ["Mo", 3.422, 6.653, 7.733], ["Mo", 5.702, 11.095, 7.733], ["Mo", 9.474, 2.21, 6.5], ["Mo", 0.644, 6.653, 6.5], ["Mo", 2.779, -0.011, 6.5], ["Mo", 5.059, 4.432, 6.5], ["Mo", 7.338, 8.874, 6.5], ["Mo", 10.616, 4.431, 6.5], ["Mo", 1.786, 8.874, 6.5], ["Mo", 3.922, 2.209, 6.5], ["Mo", 6.201, 6.652, 6.5], ["Mo", 8.481, 11.095, 6.5], ["Al", 6.698, 2.21, 6.5], ["Al", 8.977, 6.653, 6.5], ["Al", 0.147, 11.095, 6.5], ["Al", 2.283, 4.431, 6.5], ["Al", 4.562, 8.874, 6.5], ["Al", 4.225, 5.032, 32.353], ["Al", 6.504, 9.474, 32.353], ["Al", 8.64, 2.81, 32.353], ["Al", 10.919, 7.253, 32.353], ["Al", 1.945, 0.589, 32.353], ["Mo", 1.983, 3.366, 32.353], ["Mo", 4.262, 7.809, 32.353], ["Mo", 6.398, 1.145, 32.353], ["Mo", 8.677, 5.588, 32.353], ["Mo", 10.957, 10.03, 32.353], ["Mo", 4.187, 2.254, 32.353], ["Mo", 6.466, 6.697, 32.353], ["Mo", 8.602, 0.033, 32.353], ["Mo", 10.882, 4.476, 32.353], ["Mo", 2.051, 8.918, 32.353], ["Mo", 2.017, 6.142, 33.587], ["Mo", 4.297, 10.585, 33.587], ["Mo", 6.432, 3.921, 33.587], ["Mo", 8.712, 8.364, 33.587], ["Mo", 10.847, 1.7, 33.587], ["Al", 0.877, 3.921, 34.82], ["Al", 3.157, 8.364, 34.82], ["Al", 5.293, 1.7, 34.82], ["Al", 7.572, 6.142, 34.82], ["Al", 9.851, 10.585, 34.82], ["Mo", 4.796, 6.142, 34.82], ["Mo", 7.075, 10.585, 34.82], ["Mo", 9.211, 3.92, 34.82], ["Mo", 0.381, 8.363, 34.82], ["Mo", 2.516, 1.699, 34.82], ["Mo", 3.653, 3.921, 34.82], ["Mo", 5.933, 8.364, 34.82], ["Mo", 8.069, 1.7, 34.82], ["Mo", 10.348, 6.143, 34.82], ["Mo", 1.518, 10.586, 34.82], ["Ta", 3.161, 7.946, 17.069], ["Ta", 0.452, 6.87, 16.493], ["Ta", 8.464, 6.446, 16.823], ["Ta", 5.426, 5.544, 16.516], ["Ta", 2.437, 4.698, 16.674], ["Ta", 10.603, 4.184, 16.572], ["Ta", 7.561, 3.392, 17.075], ["Ta", 4.327, 2.565, 16.415], ["Ta", 1.573, 1.98, 17.328], ["Ta", 9.799, 1.375, 16.615], ["Ta", 6.821, 0.527, 16.993], ["Ta", 3.771, 10.827, 16.753], ["Ta", 0.906, 10.034, 16.636], ["Ta", 9.063, 9.476, 17.06], ["Ta", 6.117, 8.694, 16.545], ["N", 2.584, 9.763, 18.239], ["N", 10.748, 9.1, 18.289], ["N", 7.795, 8.096, 18.072], ["N", 5.018, 7.304, 17.873], ["N", 1.962, 6.537, 18.091], ["N", 10.247, 5.947, 17.882], ["N", 7.037, 5.302, 18.136], ["N", 4.135, 4.528, 18.083], ["N", 1.052, 3.884, 18.233], ["N", 9.366, 3.036, 18.109], ["N", 5.946, 2.25, 17.811], ["N", 3.444, 1.397, 18.142], ["N", 0.255, 0.61, 18.103], ["N", 8.621, 0.197, 18.16], ["N", 5.535, 10.458, 18.136], ["Ta", 4.432, 9.063, 19.294], ["Ta", 1.333, 8.356, 19.243], ["Ta", 9.604, 7.547, 19.326], ["Ta", 6.453, 7.036, 19.365], ["Ta", 3.681, 6.316, 19.409], ["Ta", 0.601, 5.643, 19.445], ["Ta", 8.851, 4.858, 19.273], ["Ta", 5.855, 3.853, 19.258], ["Ta", 2.854, 3.19, 19.324], ["Ta", 10.979, 2.458, 19.385], ["Ta", 7.89, 1.841, 19.336], ["Ta", 5.097, 1.119, 19.425], ["Ta", 2.037, 0.358, 19.546], ["Ta", 10.362, 10.823, 19.54], ["Ta", 7.362, 9.906, 19.233], ["N", 3.989, 10.782, 20.531], ["N", 0.956, 10.063, 20.65], ["N", 9.021, 9.371, 20.605], ["N", 6.12, 8.8, 20.706], ["N", 3.036, 8.102, 20.712], ["N", 0.112, 7.46, 20.774], ["N", 8.279, 6.544, 20.672], ["N", 5.397, 5.602, 20.542], ["N", 2.415, 4.961, 20.576], ["N", 10.472, 4.233, 20.634], ["N", 7.55, 3.675, 20.702], ["N", 4.5, 2.968, 20.689], ["N", 1.482, 2.246, 20.794], ["N", 9.523, 1.485, 20.69], ["N", 6.892, 0.419, 20.639], ["Ta", 5.594, 10.595, 21.954], ["Ta", 2.614, 9.866, 22.008], ["Ta", 10.701, 9.181, 22.062], ["Ta", 7.752, 8.229, 22.089], ["Ta", 4.827, 7.399, 21.845], ["Ta", 1.812, 6.738, 21.901], ["Ta", 10.133, 6.025, 21.92], ["Ta", 6.998, 5.481, 22.013], ["Ta", 4.106, 4.719, 22.024], ["Ta", 1.056, 3.982, 22.02], ["Ta", 9.201, 3.138, 22.065], ["Ta", 6.208, 2.209, 21.79], ["Ta", 3.276, 1.553, 21.791], ["Ta", 0.212, 0.816, 21.888], ["Ta", 8.528, 0.038, 22.011], ["N", 5.062, 1.311, 23.241], ["N", 1.856, 0.501, 23.203], ["N", 10.561, 10.783, 23.465], ["N", 7.18, 10.071, 23.282], ["N", 4.396, 9.178, 23.09], ["N", 1.331, 8.53, 23.248], ["N", 9.575, 7.736, 23.213], ["N", 6.323, 7.128, 23.408], ["N", 3.517, 6.531, 23.268], ["N", 0.453, 5.725, 23.414], ["N", 8.876, 4.938, 23.216], ["N", 5.797, 3.952, 22.996], ["N", 2.863, 3.264, 23.056], ["N", 11.016, 2.599, 23.165], ["N", 7.81, 1.745, 23.152], ["Ta", 6.628, 0.721, 24.791], ["Ta", 3.895, 11.062, 24.062], ["Ta", 1.111, 10.381, 24.864], ["Ta", 8.975, 9.654, 24.325], ["Ta", 5.995, 8.839, 24.74], ["Ta", 3.056, 8.267, 24.641], ["Ta", 11.182, 7.508, 24.806], ["Ta", 8.132, 6.561, 24.437], ["Ta", 5.074, 6.081, 24.792], ["Ta", 2.308, 5.082, 24.216], ["Ta", 10.502, 4.304, 24.774], ["Ta", 7.514, 3.619, 24.183], ["Ta", 4.501, 3.054, 24.592], ["Ta", 1.644, 2.178, 24.541], ["Ta", 9.607, 1.416, 24.32], ["Mo", 2.004, 6.181, 26.408], ["Mo", 4.292, 10.521, 26.369], ["Mo", 6.396, 4.036, 26.313], ["Mo", 8.72, 8.271, 26.413], ["Mo", 10.97, 1.753, 26.396], ["Al", 4.219, 5.023, 27.332], ["Al", 6.528, 9.51, 27.416], ["Al", 8.652, 2.823, 27.032], ["Al", 10.922, 7.237, 27.524], ["Al", 1.954, 0.575, 27.337], ["Mo", 2.026, 3.43, 27.205], ["Mo", 4.276, 7.807, 27.309], ["Mo", 6.418, 1.161, 27.521], ["Mo", 8.743, 5.56, 27.264], ["Mo", 10.908, 9.998, 27.323], ["Mo", 4.178, 2.218, 27.321], ["Mo", 6.492, 6.739, 27.302], ["Mo", 8.575, 0.071, 27.181], ["Mo", 10.891, 4.47, 27.536], ["Mo", 2.015, 8.911, 27.345], ["Mo", 2.055, 6.156, 28.741], ["Mo", 4.277, 10.571, 28.722], ["Mo", 6.455, 3.912, 28.686], ["Mo", 8.701, 8.365, 28.746], ["Mo", 10.836, 1.708, 28.72], ["Al", 0.909, 3.906, 29.894], ["Al", 3.16, 8.368, 29.876], ["Al", 5.277, 1.713, 29.9], ["Al", 7.575, 6.133, 29.834], ["Al", 9.839, 10.598, 29.838], ["Mo", 4.807, 6.143, 29.86], ["Mo", 7.077, 10.595, 29.888], ["Mo", 9.201, 3.909, 29.859], ["Mo", 0.378, 8.373, 29.915], ["Mo", 2.51, 1.691, 29.867], ["Mo", 3.664, 3.926, 29.852], ["Mo", 5.934, 8.359, 29.883], ["Mo", 8.087, 1.714, 29.843], ["Mo", 10.342, 6.133, 29.924], ["Mo", 1.51, 10.584, 29.867], ["Mo", 2.017, 6.141, 31.174], ["Mo", 4.299, 10.587, 31.166], ["Mo", 6.44, 3.931, 31.148], ["Mo", 8.709, 8.361, 31.17], ["Mo", 10.847, 1.701, 31.163], ["Mo", 7.84, 4.533, 14.909], ["Mo", 5.601, 11.086, 14.933], ["Mo", 3.424, 6.676, 14.912], ["Mo", 1.17, 2.259, 14.99], ["Mo", 10.123, 8.707, 14.981], ["Al", 5.62, 5.562, 13.781], ["Al", 3.355, 1.135, 13.971], ["Al", 1.226, 7.782, 13.943], ["Al", 10.037, 3.263, 13.955], ["Al", 7.884, 9.964, 14.19], ["Mo", 7.794, 7.221, 14.023], ["Mo", 5.648, 2.809, 13.965], ["Mo", 3.422, 9.419, 14.119], ["Mo", 1.162, 4.992, 14.001], ["Mo", 10.026, 0.481, 14.01], ["Mo", 5.636, 8.327, 13.819], ["Mo", 3.418, 3.909, 13.964], ["Mo", 1.291, 10.54, 13.82], ["Mo", 10.053, 6.059, 14.004], ["Mo", 7.826, 1.639, 14.118], ["Mo", 7.86, 4.437, 12.581], ["Mo", 5.566, -0.004, 12.598], ["Mo", 3.376, 6.65, 12.572], ["Mo", 1.163, 2.204, 12.617], ["Mo", 10.093, 8.865, 12.625], ["Al", 8.971, 6.659, 11.47], ["Al", 6.71, 2.205, 11.475], ["Al", 4.53, 8.895, 11.437], ["Al", 2.274, 4.423, 11.443], ["Al", 11.088, -0.005, 11.43], ["Mo", 5.059, 4.428, 11.398], ["Mo", 2.783, 0.005, 11.433], ["Mo", 0.628, 6.649, 11.447], ["Mo", 9.469, 2.202, 11.463], ["Mo", 7.337, 8.888, 11.467], ["Mo", 6.203, 6.669, 11.396], ["Mo", 3.927, 2.217, 11.447], ["Mo", 1.772, 8.877, 11.444], ["Mo", 10.614, 4.429, 11.446], ["Mo", 8.461, 11.086, 11.497], ["Mo", 7.84, 4.431, 10.152], ["Mo", 5.705, 11.095, 10.155], ["Mo", 3.424, 6.655, 10.143], ["Mo", 1.141, 2.206, 10.158], ["Mo", 10.11, 8.864, 10.166]]}, "forms_with_N_moved_into_an_interface": {"method": "A separate search moved N from the plane just beneath either Ta face into the interface, and left vacancies. An N counts as moved if it ends beyond the outer Ta plane's mean height. In 450 relaxations, the learned potentials PET-MAD-XS and PET-MAD varied how many moved, their places and the crystals' translation. r²SCAN relaxed their lowest form for 5 counts of moved N. The share between the two faces is the potentials' choice, and an energy covers both. N wasn't taken from deeper planes or dissolved in a neighbour, so a lower form may well exist, and no barrier was calculated. The single points, transmissions and partings are made as for the given form, and the last two only where this one is lower.", "r²SCAN_energy_over_the_lowest_ideal_form_on_the_relaxations'_k_points_J_m2": {"1 N at the lower face and 0 at the upper": -0.14, "4 N at the lower face and 4 at the upper": -0.96, "4 N at the lower face and 5 at the upper": -1.03, "6 N at the lower face and 4 at the upper": -1.09, "6 N at the lower face and 5 at the upper": -0.99}, "the_lowest": {"form": "At lower Mo3Al | TaN, 6 N, for a plane's 15, lie 1.1 to 1.2 Å beyond the mean height of the TaN's outer Ta plane, and 2.1 to 2.2 Å from the nearest atom (Mo) of the other material. At TaN | upper Mo3Al, 4 N, for a plane's 15, lie 1.1 to 1.2 Å beyond the mean height of the TaN's outer Ta plane, and 2.1 to 2.2 Å from the nearest atom (Mo) of the other material.", "single_point_energy_over_the_given_form_J_m2": {"r²SCAN": -1.08, "PBEsol": -1.05, "RPBE": -1.05}, "specific_resistance_fOhm_m2": {"r²SCAN": 4.98, "PBEsol": 4.81, "LAK": 4.97}, "work_of_adhesion_with_the_moved_N_left_on_the_TaN_J_m2": {"lower Mo3Al | TaN": {"r²SCAN": 2.96, "PBEsol": 3.33, "RPBE": 2.39}, "TaN | upper Mo3Al": {"r²SCAN": 3.22, "PBEsol": 3.58, "RPBE": 2.68}}, "notes": ["Its work is counted to a bare face that keeps that N, whereas the given form's is counted to the ideal one. So it can be the smaller though this stack is lower, and a cut that takes the N from the TaN wasn't tried.", "The TaN's distortion and the other material's face can change too, so the changes in energy and resistance needn't be the moved N's alone."], "structure": {"about": "The relaxed slab. Its first 35 atoms and its next 35 are perfect crystal, which the lower and the upper lead continue.", "cell_A": [[11.1097, 0.0, 0.0], [0.1437, 11.1069, 0.0], [0.0, 0.0, 42.0]], "atoms_A": [["Mo", 10.008, 0.543, 8.967], ["Mo", 1.177, 4.986, 8.967], ["Mo", 3.457, 9.429, 8.967], ["Mo", 5.592, 2.765, 8.967], ["Mo", 7.872, 7.207, 8.967], ["Mo", 7.803, 1.655, 8.967], ["Mo", 10.083, 6.098, 8.967], ["Mo", 1.253, 10.541, 8.967], ["Mo", 3.388, 3.877, 8.967], ["Mo", 5.668, 8.319, 8.967], ["Al", 10.045, 3.321, 8.967], ["Al", 1.215, 7.763, 8.967], ["Al", 3.351, 1.099, 8.967], ["Al", 5.63, 5.542, 8.967], ["Al", 7.909, 9.985, 8.967], ["Mo", 7.838, 4.431, 7.733], ["Mo", 10.117, 8.874, 7.733], ["Mo", 1.143, 2.21, 7.733], ["Mo", 3.422, 6.653, 7.733], ["Mo", 5.702, 11.095, 7.733], ["Mo", 9.474, 2.21, 6.5], ["Mo", 0.644, 6.653, 6.5], ["Mo", 2.779, -0.011, 6.5], ["Mo", 5.059, 4.432, 6.5], ["Mo", 7.338, 8.874, 6.5], ["Mo", 10.616, 4.431, 6.5], ["Mo", 1.786, 8.874, 6.5], ["Mo", 3.922, 2.209, 6.5], ["Mo", 6.201, 6.652, 6.5], ["Mo", 8.481, 11.095, 6.5], ["Al", 6.698, 2.21, 6.5], ["Al", 8.977, 6.653, 6.5], ["Al", 0.147, 11.095, 6.5], ["Al", 2.283, 4.431, 6.5], ["Al", 4.562, 8.874, 6.5], ["Al", 7.827, 10.429, 32.523], ["Al", 9.963, 3.764, 32.523], ["Al", 1.132, 8.207, 32.523], ["Al", 3.268, 1.543, 32.523], ["Al", 5.547, 5.986, 32.523], ["Mo", 5.585, 8.763, 32.523], ["Mo", 7.721, 2.099, 32.523], ["Mo", 10.0, 6.542, 32.523], ["Mo", 1.17, 10.985, 32.523], ["Mo", 3.306, 4.32, 32.523], ["Mo", 7.789, 7.651, 32.523], ["Mo", 9.925, 0.987, 32.523], ["Mo", 1.095, 5.43, 32.523], ["Mo", 3.374, 9.873, 32.523], ["Mo", 5.51, 3.208, 32.523], ["Mo", 5.476, 0.432, 33.757], ["Mo", 7.755, 4.875, 33.757], ["Mo", 10.034, 9.318, 33.757], ["Mo", 1.06, 2.654, 33.757], ["Mo", 3.34, 7.097, 33.757], ["Al", 4.48, 9.318, 34.99], ["Al", 6.615, 2.654, 34.99], ["Al", 8.895, 7.097, 34.99], ["Al", 11.03, 0.432, 34.99], ["Al", 2.2, 4.875, 34.99], ["Mo", 8.254, 0.432, 34.99], ["Mo", 10.534, 4.875, 34.99], ["Mo", 1.703, 9.317, 34.99], ["Mo", 3.839, 2.653, 34.99], ["Mo", 6.119, 7.096, 34.99], ["Mo", 7.256, 9.318, 34.99], ["Mo", 9.391, 2.654, 34.99], ["Mo", 0.561, 7.097, 34.99], ["Mo", 2.697, 0.433, 34.99], ["Mo", 4.976, 4.876, 34.99], ["Ta", 2.261, 6.899, 17.253], ["Ta", 10.465, 6.211, 16.849], ["Ta", 7.409, 5.576, 17.025], ["Ta", 4.492, 4.599, 16.887], ["Ta", 1.461, 4.034, 17.094], ["Ta", 9.678, 3.219, 17.031], ["Ta", 6.659, 2.41, 17.017], ["Ta", 3.703, 1.734, 16.914], ["Ta", 0.641, 0.895, 17.004], ["Ta", 8.721, 0.231, 16.714], ["Ta", 5.92, 10.465, 17.312], ["Ta", 3.09, 9.841, 16.905], ["Ta", 0.149, 9.152, 17.176], ["Ta", 8.246, 8.388, 16.986], ["Ta", 5.181, 7.586, 16.95], ["N", 1.863, 8.706, 18.364], ["N", 9.954, 7.878, 18.297], ["N", 6.932, 7.289, 15.915], ["N", 4.032, 6.383, 18.322], ["N", 1.259, 5.764, 15.92], ["N", 9.171, 4.978, 18.211], ["N", 6.194, 4.184, 18.243], ["N", 3.073, 3.419, 15.919], ["N", 0.284, 2.703, 18.271], ["N", 8.344, 2.127, 15.872], ["N", 5.395, 1.208, 18.313], ["N", 2.464, 0.478, 18.184], ["N", 10.758, 10.736, 15.807], ["N", 7.809, 10.127, 18.231], ["N", 4.821, 9.365, 15.776], ["Ta", 3.677, 8.262, 19.469], ["Ta", 0.623, 7.205, 19.434], ["Ta", 8.599, 6.676, 19.422], ["Ta", 5.819, 6.009, 19.416], ["Ta", 2.738, 5.072, 19.425], ["Ta", 10.913, 4.485, 19.453], ["Ta", 7.957, 3.535, 19.389], ["Ta", 4.751, 2.972, 19.381], ["Ta", 2.075, 2.263, 19.425], ["Ta", 10.041, 1.494, 19.404], ["Ta", 7.285, 0.819, 19.381], ["Ta", 4.331, 10.994, 19.512], ["Ta", 1.198, 10.464, 19.43], ["Ta", 9.556, 9.771, 19.403], ["Ta", 6.511, 8.776, 19.435], ["N", 2.958, 9.936, 20.729], ["N", 11.165, 9.052, 20.754], ["N", 8.251, 8.472, 20.736], ["N", 5.252, 7.552, 20.857], ["N", 2.318, 6.913, 20.762], ["N", 10.425, 6.139, 20.753], ["N", 7.435, 5.312, 20.736], ["N", 4.517, 4.668, 20.741], ["N", 1.464, 3.853, 20.808], ["N", 9.635, 3.172, 20.826], ["N", 6.606, 2.477, 20.749], ["N", 3.674, 1.697, 20.848], ["N", 0.722, 1.064, 20.755], ["N", 8.906, 0.254, 20.833], ["N", 6.074, 10.643, 20.739], ["Ta", 4.719, 9.334, 21.973], ["Ta", 1.786, 8.763, 22.042], ["Ta", 9.773, 7.747, 22.079], ["Ta", 7.081, 7.153, 22.082], ["Ta", 3.888, 6.246, 22.142], ["Ta", 1.136, 5.591, 22.094], ["Ta", 9.153, 5.024, 22.088], ["Ta", 6.163, 4.169, 22.093], ["Ta", 3.202, 3.552, 22.184], ["Ta", 0.202, 2.628, 22.102], ["Ta", 8.266, 1.865, 22.173], ["Ta", 5.544, 1.213, 22.171], ["Ta", 2.371, 0.364, 22.191], ["Ta", 10.838, 10.831, 22.105], ["Ta", 7.706, 10.253, 22.092], ["N", 4.269, 11.095, 23.328], ["N", 1.172, 10.198, 25.619], ["N", 9.434, 9.612, 23.206], ["N", 6.507, 8.819, 23.222], ["N", 3.575, 8.139, 23.257], ["N", 0.477, 7.316, 23.153], ["N", 8.651, 6.651, 25.764], ["N", 5.658, 5.934, 23.277], ["N", 2.688, 5.342, 25.701], ["N", 10.829, 4.382, 23.351], ["N", 7.964, 3.663, 23.274], ["N", 4.909, 2.933, 23.396], ["N", 1.928, 2.197, 23.315], ["N", 10.081, 1.473, 23.39], ["N", 7.12, 0.717, 25.671], ["Ta", 6.094, 10.56, 24.36], ["Ta", 3.09, 9.782, 24.731], ["Ta", 0.132, 9.108, 24.247], ["Ta", 8.25, 8.39, 24.577], ["Ta", 5.262, 7.628, 24.589], ["Ta", 2.198, 6.89, 24.339], ["Ta", 10.358, 6.153, 24.621], ["Ta", 7.532, 5.529, 24.236], ["Ta", 4.514, 4.729, 24.752], ["Ta", 1.53, 4.063, 24.525], ["Ta", 9.621, 3.13, 24.811], ["Ta", 6.662, 2.515, 24.641], ["Ta", 3.641, 1.767, 24.721], ["Ta", 0.698, 0.857, 24.606], ["Ta", 8.8, 0.225, 24.606], ["Mo", 5.271, 0.481, 26.573], ["Mo", 7.797, 4.776, 26.52], ["Mo", 10.216, 9.528, 26.481], ["Mo", 0.932, 2.585, 26.529], ["Mo", 3.459, 7.126, 26.539], ["Al", 7.84, 10.399, 27.388], ["Al", 9.955, 3.785, 27.59], ["Al", 1.184, 8.16, 27.538], ["Al", 3.156, 1.569, 27.593], ["Al", 5.587, 5.966, 27.457], ["Mo", 5.612, 8.808, 27.388], ["Mo", 7.697, 2.03, 27.386], ["Mo", 10.012, 6.531, 27.591], ["Mo", 1.182, 10.939, 27.597], ["Mo", 3.307, 4.325, 27.509], ["Mo", 7.777, 7.666, 27.519], ["Mo", 9.971, 1.036, 27.548], ["Mo", 1.051, 5.471, 27.372], ["Mo", 3.417, 9.842, 27.746], ["Mo", 5.467, 3.204, 27.492], ["Mo", 5.44, 0.446, 28.91], ["Mo", 7.743, 4.862, 28.89], ["Mo", 10.044, 9.322, 28.868], ["Mo", 1.043, 2.657, 28.905], ["Mo", 3.373, 7.096, 28.914], ["Al", 4.515, 9.301, 30.078], ["Al", 6.621, 2.649, 30.007], ["Al", 8.892, 7.095, 30.05], ["Al", 11.026, 0.429, 30.063], ["Al", 2.195, 4.88, 30.004], ["Mo", 8.255, 0.42, 30.011], ["Mo", 10.536, 4.886, 30.043], ["Mo", 1.707, 9.32, 30.085], ["Mo", 3.84, 2.659, 30.059], ["Mo", 6.123, 7.096, 30.011], ["Mo", 7.265, 9.327, 30.0], ["Mo", 9.38, 2.646, 30.047], ["Mo", 0.57, 7.101, 30.047], ["Mo", 2.696, 0.433, 30.091], ["Mo", 4.983, 4.867, 30.03], ["Mo", 5.484, 0.442, 31.345], ["Mo", 7.75, 4.867, 31.339], ["Mo", 10.03, 9.307, 31.325], ["Mo", 1.062, 2.668, 31.342], ["Mo", 3.338, 7.084, 31.342], ["Mo", 7.842, 4.09, 14.994], ["Mo", 5.501, 0.096, 14.997], ["Mo", 3.301, 6.622, 14.977], ["Mo", 1.372, 2.373, 15.023], ["Mo", 10.002, 8.934, 14.989], ["Al", 5.607, 5.492, 14.125], ["Al", 3.332, 1.043, 13.902], ["Al", 1.147, 7.854, 13.998], ["Al", 10.19, 3.355, 13.934], ["Al", 7.857, 10.013, 13.993], ["Mo", 7.851, 7.152, 14.01], ["Mo", 5.579, 2.717, 13.87], ["Mo", 3.451, 9.436, 13.915], ["Mo", 1.189, 5.12, 13.909], ["Mo", 10.042, 0.534, 13.894], ["Mo", 5.657, 8.301, 14.01], ["Mo", 3.376, 3.894, 13.896], ["Mo", 1.27, 10.534, 14.132], ["Mo", 10.034, 6.131, 13.834], ["Mo", 7.776, 1.621, 13.899], ["Mo", 7.862, 4.426, 12.615], ["Mo", 5.694, 11.086, 12.598], ["Mo", 3.43, 6.659, 12.614], ["Mo", 1.169, 2.217, 12.601], ["Mo", 10.077, 8.874, 12.594], ["Al", 8.969, 6.656, 11.418], ["Al", 6.701, 2.207, 11.415], ["Al", 4.569, 8.866, 11.452], ["Al", 2.285, 4.438, 11.424], ["Al", 0.165, 11.091, 11.476], ["Mo", 5.076, 4.437, 11.452], ["Mo", 2.924, 11.084, 11.445], ["Mo", 0.644, 6.656, 11.437], ["Mo", 9.472, 2.207, 11.444], ["Mo", 7.337, 8.862, 11.471], ["Mo", 6.205, 6.639, 11.488], ["Mo", 3.928, 2.217, 11.431], ["Mo", 1.778, 8.873, 11.449], ["Mo", 10.622, 4.432, 11.418], ["Mo", 8.483, 11.088, 11.445], ["Mo", 7.838, 4.424, 10.167], ["Mo", 5.701, 11.089, 10.152], ["Mo", 3.426, 6.665, 10.163], ["Mo", 1.138, 2.199, 10.155], ["Mo", 10.121, 8.889, 10.159]]}}}, "run_times": ["r²SCAN relaxation of a bulk crystal, in our DFT code, 2 runs (8 atoms): 10 to 18 s each on 16 vCPUs (Intel Xeon).", "r²SCAN relaxation of a bulk crystal, in our DFT code (2 atoms): 6 s on 8 vCPUs (AMD EPYC).", "r²SCAN relaxation of the bulk crystals on their common plane lattice, in our DFT code (2 atoms): 105 s on 16 vCPUs (AMD EPYC).", "search for the stack's forms with the learned potentials PET-MAD-XS and PET-MAD, 4 runs (265 atoms): 1,752 to 3,760 s each on 16 vCPUs (AMD EPYC, Intel Xeon).", "r²SCAN relaxation of the stack, in our DFT code, 8 runs (265 atoms): 112 to 443 s each on one H100.", "r²SCAN single point, in our DFT code, 8 runs (80 to 265 atoms): 252 to 1,612 s each on one H100.", "r²SCAN relaxation of one of the parted halves, in our DFT code, 5 runs (80 to 185 atoms): 14 to 46 s each on one H100.", "r²SCAN single point, in our DFT code, in which at least one calculation stopped for want of memory: 1,546 s on 32 vCPUs (AMD EPYC 9755).", "PBEsol relaxation of a bulk crystal, in our DFT code, 2 runs (8 atoms): 23 to 31 s each on 16 vCPUs (Intel Xeon).", "PBEsol single point, in our DFT code, 8 runs (80 to 265 atoms): 24 to 146 s each on one H100.", "RPBE relaxation of a bulk crystal, in our DFT code, 2 runs (8 atoms): 13 to 23 s each on 16 vCPUs (Intel Xeon).", "RPBE single point, in our DFT code, 8 runs (80 to 265 atoms): 26 to 167 s each on one H100.", "r²SCAN relaxation of one of the parted halves, in our DFT code (80 atoms): 342 s on 16 vCPUs (AMD EPYC 9755).", "r²SCAN single point, in our DFT code, in which at least one calculation stopped for want of memory, 3 runs: 365 to 591 s each on 16 vCPUs (AMD EPYC, Intel Xeon).", "r²SCAN single point, in our DFT code (80 atoms): 4,245 s on 32 vCPUs (AMD EPYC).", "r²SCAN transmission in our DFT code, 3 runs (505 atoms): 865 to 914 s each on one H100.", "PBEsol transmission in our DFT code, 2 runs (505 atoms): 838 to 845 s each on one H100.", "LAK transmission in our DFT code, 2 runs (505 atoms): 1,122 to 1,144 s each on one H100.", "search for forms with N moved into an interface with the learned potentials PET-MAD-XS and PET-MAD (265 atoms): 2,001 s on 16 vCPUs (Intel Xeon)."]}